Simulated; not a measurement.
{"formula": "Bi2Mo2O9", "space_group": "P2_1/c", "property": "a calculation that gave no result", "of": "the optical frequencies, with the atoms that move in each", "method": {"name": "lattice dynamics at Γ, starting from the crystal as relaxed in r²SCANh", "program": "our DFT code", "in_general": "The harmonic frequencies at the zone centre of the primitive cell are calculated in the ground state's own method and magnetic order, for a metal or an insulator. They leave out the longitudinal shift, anharmonicity and the rest of the zone, so they can't show that a crystal is stable. Against 15 or more crystals' measurements, r²SCAN's and HSE06's highest frequency was typically 2 or 3% off, more if soft. Our DFT code gives the force constants, or VASP the forces on displaced atoms, from which our own scripts take them. The scripts impose the crystal's symmetry and the acoustic sum rule, and find the modes."}, "notes": ["Its times may leave out other runs that it had begun."], "structure": {"cell": {"a": 11.863, "b": 10.813, "c": 16.827, "beta": 134.61}, "sites": [["Bi", "4e", 0.004, 0.1234, 0.2436], ["Bi", "4e", 0.3399, 0.6212, 0.2528], ["Bi", "4e", 0.3449, 0.623, 0.6044], ["Bi", "4e", 0.3584, 0.1199, 0.6], ["Mo", "4e", 0.004, 0.6263, 0.921], ["Mo", "4e", 0.0081, 0.6278, 0.5894], ["Mo", "4e", 0.3276, 0.6224, 0.9173], ["Mo", "4e", 0.3376, 0.1327, 0.9212], ["O", "4e", 0.0807, 0.2433, 0.6792], ["O", "4e", 0.0812, 0.508, 0.899], ["O", "4e", 0.0907, 0.0071, 0.9061], ["O", "4e", 0.0982, 0.7415, 0.6953], ["O", "4e", 0.1354, 0.2047, 0.0355], ["O", "4e", 0.1491, 0.056, 0.599], ["O", "4e", 0.1586, 0.5645, 0.6022], ["O", "4e", 0.1687, 0.6871, 0.0576], ["O", "4e", 0.2074, 0.5122, 0.8098], ["O", "4e", 0.2157, 0.2539, 0.898], ["O", "4e", 0.2178, 0.7426, 0.9082], ["O", "4e", 0.2256, 0.0127, 0.8231], ["O", "4e", 0.429, 0.5456, 0.0437], ["O", "4e", 0.4425, 0.0685, 0.0565], ["O", "4e", 0.4539, 0.6905, 0.9066], ["O", "4e", 0.459, 0.186, 0.9055], ["O", "4e", 0.4659, 0.7359, 0.7531], ["O", "4e", 0.4735, 0.0076, 0.7475]], "relaxed_in": "r²SCANh", "starting_structure": "a measured one from the Crystallography Open Database"}, "notes_on_the_results": {"notes": ["It was stopped before it finished."]}, "run_times": {"this_calculation": ["Our DFT code, r²SCANh DFPT Γ-point phonons with their ground state, unfinished (104 atoms, 2 k-points): 15 h on 32 vCPUs (AMD EPYC)."]}}